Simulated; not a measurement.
{"property": "hyperfine couplings of a paramagnetic defect, as ESR and ENDOR would see them", "host": "silicon", "formula": "Si", "defect": "C on a site of Si next to Zn on a site of Si", "symbol": "C_Si–Zn_Si", "charge": 0, "spin_S": "1", "method": "Every coupling is calculated by DFT, and not measured, in the plane-wave PAW program VASP 6.6.1 (a patched build), with the tensors as in Szász, Hornos, Marsman and Gali (Phys. Rev. B 88, 075202). Each is under its method's name: the screened hybrid HSE06; DD-PBE0, an unscreened hybrid with a share of 1/ε∞ = 0.089 of exact exchange (with ε∞ from HSE06 in our DFT code); the meta-GGA r²SCAN; or the GGA PBEsol. With less exact exchange a trapped carrier tends to spread further. The cell has 216 sites, on r²SCAN's lattice from our DFT code, with the Γ point alone, a cutoff of 400 eV and the PAW files C, Si_GW and Zn_GW. The starting structure and the spin came from an earlier search over sites, shapes and spins, in r²SCAN and HSE06 in our DFT code. HSE06 relaxed it at that spin, aiming at forces under 0.05 eV/Å. Each method was then made self-consistent at that one structure and spin, from HSE06's orbitals. To show the one k-point's error, which is probably smaller in the hybrids, PBEsol was also run on a 2×2×2 Monkhorst–Pack mesh. The contact term includes VASP's perturbative term for the core's polarisation at C, which VASP finds with a GGA's potential in every method. It leaves out the frozen core's polarisation at Si and Zn. No zero-field splitting is given, since this method can't give one for spins on heavier atoms or on separate anions. The calculation is scalar-relativistic, with no spin–orbit coupling, and so has no g shift and no orbital term. It has no vibrations either. Nuclear spins, moments and abundances are from EasySpin's table, after Stone (IAEA INDC(NDS)-0658 and 0650). For Zn the quadrupole moment is from Stone's later table (INDC(NDS)-0833).", "lab_check": "For nuclei other than transition-metal guests' own, the method passed its check against 73 measured couplings of 45 centres: HSE06's median error in a coupling's size was 7%, with 65 within 30%. DD-PBE0's was 7%, r²SCAN's 10% and PBEsol's 19%. HSE06's median error in 16 measured quadrupole couplings' sizes was 8%, and 58 of 71 centres had the point group of their source's model. Signs weren't checked, and many of the measured values were read from abstracts or from others' tables. Another 8 measured centres have no finished calculation.", "known_error": "In tests in HSE06 on a few centres, the largest coupling of the atom with the most spin changed by up to 7% in a cell twice as large (5 centres, in SiC, AlN, Si₃N₄ and HfO₂), by up to 3% with a higher cutoff and finer grids (9 centres), and by under 1% when relaxed further (10). In the first two of those tests, weaker couplings changed by up to 11% and 6%. All of those were at the Γ point. For five more centres in smaller cells of InGaZnO₄, In₂O₃ and ZnO, three of them at a mean-value point, the higher cutoff and finer grids changed none by over 4%. In narrower gaps the spin reaches further, and the errors are larger: for Se⁺ in Si, in PBEsol, 512 sites on a mesh changed the nearest Si's coupling by about 20%, and a weaker one by over a factor of two. Each PAW file was tested on a few small radicals or free ions, against all-electron X2C in PySCF in the same functional, with the coupling's operator by our own code. Each isotope below has VASP's error in a for the worst test with s-like spin, and for the worst with pure p or d spin, whose a comes from polarisation alone, where there was such a test. Those errors are percentages of the all-electron HSE06 value, and a positive one lies on the side away from zero. With p or d spin, much of r²SCAN's and PBEsol's difference from HSE06 in a is this error in the core's treatment, so b and the atoms' spins compare the functionals more fairly. The field gradients weren't tested in that way. Quadrupole couplings of B, Zn, Ga, Ge and In may be somewhat off. Searching 61 defects again, with three times the random moves, found a lower state at 7 of their 183 stable charges (4%).", "definitions": "Couplings are for H = S·A·I, with the state's whole spin S, and include the sign of the isotope's magnetic moment. The isotropic part a is the contact term. The axial part b is half of the dipolar principal value of largest size, so an axial tensor has a + 2b along its axis and a − b across it. At g = 2, 28.0 MHz splits a line by 1 mT. Vzz is the electric field gradient's principal value of largest size, and η is |Vxx − Vyy|/|Vzz|. In the methods other than HSE06, b and Vzz are from the principal values whose axes lie nearest to HSE06's. An atom's spin is the net spin, in electrons, of all the space that is nearer to it than to any other atom, so a vacancy's is shared among its neighbours. The parts by angular momentum are those within its PAW sphere, which misses much of a diffuse orbital and can take in some of a neighbour's. Places are in Å from the defect's middle. They and the axes are in the Cartesian frame of the primitive cell below. A small v is a vacancy.", "notes": ["Another state, with S = 0, was relaxed too, and in HSE06 lies 0.11 eV above this one.", "In PBEsol on the mesh a level is partly filled, or a filled one lies above an empty one, so there the state isn't a gapped ground state at this spin."], "structure_in_HSE06": {"in_words": "One Zn lies 0.51 Å from a 4-fold site of Si, with 1 C at 2.08 Å and 6 Si at 2.55 to 3.21 Å. One C lies on a 4-fold site of Si, with 3 Si at 1.95 Å and 1 Zn at 2.08 Å. Those two atoms are 2.08 Å apart.", "atoms_as_element_x_y_z_spin": ["Zn -0.60 0.60 -0.60 0.23", "C 0.60 -0.60 0.60 0.01", "Si -0.63 -1.67 1.67 0.00", "Si 1.67 -1.67 -0.63 0.00", "Si 1.67 0.63 1.67 0.00", "Si 0.43 2.25 -2.25 0.27", "Si -2.25 -0.43 -2.26 0.27", "Si -2.25 2.26 0.44 0.27"]}, "spin_on_all_atoms_by_element": {"HSE06": {"C": 0.01, "Si": 1.75, "Zn": 0.23}, "DD-PBE0": {"C": 0.02, "Si": 1.78, "Zn": 0.2}, "r²SCAN": {"C": 0.02, "Si": 1.78, "Zn": 0.2}, "PBEsol": {"C": 0.02, "Si": 1.81, "Zn": 0.17}, "PBEsol on the mesh": {"C": 0.02, "Si": 1.79, "Zn": 0.19}}, "isotopes": {"⁶⁷Zn": {"I": "5/2", "γ/2π_MHz/T": 2.669, "Q_barn": 0.122, "natural_abundance_percent": 4.1, "tests_on_radicals": {"with s-like spin": {"all_electron_a_in_HSE06_MHz": 577, "VASP's_error_percent": {"HSE06": -2, "r²SCAN": -1, "PBEsol": 0}}, "VASP's_error_in_b_in_HSE06_percent": 3}}, "¹³C": {"I": "1/2", "γ/2π_MHz/T": 10.708, "natural_abundance_percent": 1.07, "tests_on_radicals": {"with s-like spin": {"all_electron_a_in_HSE06_MHz": 288, "VASP's_error_percent": {"HSE06": 1, "r²SCAN": 9, "PBEsol": 5}}, "with pure p spin": {"all_electron_a_in_HSE06_MHz": 83.2, "VASP's_error_percent": {"HSE06": 5, "r²SCAN": 40, "PBEsol": 19}}, "VASP's_error_in_b_in_HSE06_percent": 3}}, "²⁹Si": {"I": "1/2", "γ/2π_MHz/T": -8.465, "natural_abundance_percent": 4.6832, "tests_on_radicals": {"with s-like spin": {"all_electron_a_in_HSE06_MHz": -416, "VASP's_error_percent": {"HSE06": 1, "r²SCAN": -5, "PBEsol": 2}}, "with pure p spin": {"all_electron_a_in_HSE06_MHz": -145, "VASP's_error_percent": {"HSE06": 3, "r²SCAN": -15, "PBEsol": 8}}, "VASP's_error_in_b_in_HSE06_percent": -1}}}, "about_the_shells": "No symmetry was imposed on the runs. The approximate point group has those of the crystal's operations that keep the nearby atoms within 0.07 Å (0.2 Å in a flexible network, if its bonds match), and the main spins and their couplings within 15%, in HSE06 or on a mesh if one was run. Spins and tensors are averaged over it, since the supercell and its k-point often have less symmetry than the defect. Where they split like nuclei by more than that, the group found is too low. A shell is the nuclei of one element that lie about as far from the defect's middle and whose principal values match within about 5% of the largest, by symmetry or by chance. Its values are their mean, and its place, neighbours and axis are those of one of them. Only the defect's own atoms, those with the most spin and the most strongly coupled are given, and none that lies nearly as close to the defect's image in the next cell. The values are for one frozen structure, whose spin can be gathered on fewer atoms than ESR finds. A real centre that hops or tunnels between like distortions shows their average, and one on another of the host's sites may differ.", "approximate_point_group": "C3v", "shells": [{"nucleus": "⁶⁷Zn", "count": 1, "role": "the defect's own", "place_Å": "-0.60 0.60 -0.60", "from_the_nearest_atom_with_the_most_spin_Å": 2.55, "neighbours": "1 C at 2.08 Å and 3 Si at 2.55 to 2.56 Å", "spin_on_each_atom": {"HSE06": 0.235, "DD-PBE0": 0.205, "r²SCAN": 0.199, "PBEsol": 0.171, "PBEsol on the mesh": 0.188}, "spin_in_its_sphere_in_HSE06": {"s": -0.007, "p": 0.095, "d": 0.019}, "isotropic_a_MHz": {"HSE06": -22.6, "DD-PBE0": -15.1, "r²SCAN": -16.5, "PBEsol": -5.67, "PBEsol on the mesh": -6.25}, "axial_b_MHz": {"HSE06": -4.04, "DD-PBE0": -3.49, "r²SCAN": -3.5, "PBEsol": -2.83, "PBEsol on the mesh": -2.99}, "principal_values_in_HSE06_MHz": [-30.6, -18.5, -18.5], "axis_of_b_in_HSE06": "0.58 -0.58 0.58", "quadrupole_coupling_eQVzz/h_MHz": {"HSE06": -28.7, "DD-PBE0": -26.0, "r²SCAN": -25.4, "PBEsol": -23.1, "PBEsol on the mesh": -23.7}, "η_in_HSE06": 0.0}, {"nucleus": "¹³C", "count": 1, "role": "the defect's own", "place_Å": "0.60 -0.60 0.60", "from_the_nearest_atom_with_the_most_spin_Å": 4.04, "neighbours": "3 Si at 1.95 Å and 1 Zn at 2.08 Å", "spin_on_each_atom": {"HSE06": 0.012, "DD-PBE0": 0.016, "r²SCAN": 0.016, "PBEsol": 0.019, "PBEsol on the mesh": 0.02}, "spin_in_its_sphere_in_HSE06": {"s": -0.001, "p": 0.006}, "isotropic_a_MHz": {"HSE06": -3.81, "DD-PBE0": -2.7, "r²SCAN": -0.89, "PBEsol": -1.61, "PBEsol on the mesh": -1.76}, "core's_part_of_a_in_HSE06_MHz": -0.77, "axial_b_MHz": {"HSE06": -0.75, "DD-PBE0": -0.71, "r²SCAN": -0.79, "PBEsol": -0.66, "PBEsol on the mesh": -0.24}, "principal_values_in_HSE06_MHz": [-5.31, -3.06, -3.06], "axis_of_b_in_HSE06": "0.58 -0.58 0.58"}, {"nucleus": "²⁹Si", "count": 3, "role": "the one with the most spin in HSE06", "place_Å": "0.43 2.25 -2.25", "neighbours": "3 Si at 2.35 Å and 1 Zn at 2.55 Å", "spin_on_each_atom": {"HSE06": 0.273, "DD-PBE0": 0.232, "r²SCAN": 0.233, "PBEsol": 0.186, "PBEsol on the mesh": 0.197}, "spin_in_its_sphere_in_HSE06": {"s": 0.015, "p": 0.106, "d": 0.003}, "isotropic_a_MHz": {"HSE06": -59.1, "DD-PBE0": -48.4, "r²SCAN": -58.8, "PBEsol": -42.1, "PBEsol on the mesh": -45.2}, "axial_b_MHz": {"HSE06": -16.9, "DD-PBE0": -14.0, "r²SCAN": -14.1, "PBEsol": -10.7, "PBEsol on the mesh": -11.5}, "principal_values_in_HSE06_MHz": [-92.8, -42.3, -42.1], "axis_of_b_in_HSE06": "0.62 0.55 -0.55"}, {"nucleus": "²⁹Si", "count": 6, "place_Å": "3.18 4.97 -2.25", "from_the_nearest_atom_with_the_most_spin_Å": 3.86, "neighbours": "4 Si at 2.35 to 2.37 Å", "spin_on_each_atom": {"HSE06": 0.035, "DD-PBE0": 0.034, "r²SCAN": 0.035, "PBEsol": 0.032, "PBEsol on the mesh": 0.032}, "spin_in_its_sphere_in_HSE06": {"s": 0.002, "p": 0.015, "d": 0.001}, "isotropic_a_MHz": {"HSE06": -7.0, "DD-PBE0": -6.07, "r²SCAN": -8.46, "PBEsol": -6.03, "PBEsol on the mesh": -7.31}, "axial_b_MHz": {"HSE06": -2.54, "DD-PBE0": -2.39, "r²SCAN": -2.4, "PBEsol": -2.09, "PBEsol on the mesh": -2.07}, "principal_values_in_HSE06_MHz": [-12.1, -4.56, -4.36], "axis_of_b_in_HSE06": "0.64 0.61 -0.47"}, {"nucleus": "²⁹Si", "count": 6, "place_Å": "-3.58 -1.81 -0.89", "from_the_nearest_atom_with_the_most_spin_Å": 2.35, "neighbours": "4 Si at 2.35 to 2.37 Å", "spin_on_each_atom": {"HSE06": 0.043, "DD-PBE0": 0.042, "r²SCAN": 0.04, "PBEsol": 0.041, "PBEsol on the mesh": 0.041}, "spin_in_its_sphere_in_HSE06": {"s": 0.001, "p": 0.015, "d": 0.003}, "isotropic_a_MHz": {"HSE06": -3.98, "DD-PBE0": -3.73, "r²SCAN": -5.89, "PBEsol": -4.31, "PBEsol on the mesh": -6.11}, "axial_b_MHz": {"HSE06": -2.61, "DD-PBE0": -2.41, "r²SCAN": -2.36, "PBEsol": -2.1, "PBEsol on the mesh": -2.0}, "principal_values_in_HSE06_MHz": [-9.2, -1.62, -1.13], "axis_of_b_in_HSE06": "0.67 0.66 -0.34"}, {"nucleus": "²⁹Si", "count": 3, "place_Å": "0.46 4.98 -4.98", "from_the_nearest_atom_with_the_most_spin_Å": 3.85, "neighbours": "4 Si at 2.36 to 2.37 Å", "spin_on_each_atom": {"HSE06": 0.021, "DD-PBE0": 0.021, "r²SCAN": 0.022, "PBEsol": 0.021, "PBEsol on the mesh": 0.021}, "spin_in_its_sphere_in_HSE06": {"s": 0.001, "p": 0.01}, "isotropic_a_MHz": {"HSE06": -4.34, "DD-PBE0": -3.8, "r²SCAN": -5.42, "PBEsol": -3.67, "PBEsol on the mesh": -4.32}, "axial_b_MHz": {"HSE06": -1.65, "DD-PBE0": -1.63, "r²SCAN": -1.64, "PBEsol": -1.48, "PBEsol on the mesh": -1.47}, "principal_values_in_HSE06_MHz": [-7.64, -2.73, -2.65], "axis_of_b_in_HSE06": "0.60 0.57 -0.57"}, {"nucleus": "²⁹Si", "count": 3, "place_Å": "-0.91 3.61 -3.61", "from_the_nearest_atom_with_the_most_spin_Å": 2.35, "neighbours": "4 Si at 2.35 to 2.37 Å", "spin_on_each_atom": {"HSE06": 0.007, "DD-PBE0": 0.01, "r²SCAN": 0.007, "PBEsol": 0.012, "PBEsol on the mesh": 0.012}, "spin_in_its_sphere_in_HSE06": {"s": -0.001, "d": 0.002}, "isotropic_a_MHz": {"HSE06": 4.06, "DD-PBE0": 3.08, "r²SCAN": 2.65, "PBEsol": 2.05, "PBEsol on the mesh": 1.88}, "axial_b_MHz": {"HSE06": -0.59, "DD-PBE0": -0.62, "r²SCAN": -0.58, "PBEsol": -0.6, "PBEsol on the mesh": -0.6}, "principal_values_in_HSE06_MHz": [5.14, 4.15, 2.87]}, {"nucleus": "²⁹Si", "count": 6, "place_Å": "-6.33 -4.54 -0.89", "from_the_nearest_atom_with_the_most_spin_Å": 5.95, "neighbours": "4 Si at 2.36 Å", "spin_on_each_atom": {"HSE06": 0.015, "DD-PBE0": 0.016, "r²SCAN": 0.016, "PBEsol": 0.016, "PBEsol on the mesh": 0.015}, "spin_in_its_sphere_in_HSE06": {"s": 0.001, "p": 0.006, "d": 0.001}, "isotropic_a_MHz": {"HSE06": -2.27, "DD-PBE0": -1.97, "r²SCAN": -3.11, "PBEsol": -2.12, "PBEsol on the mesh": -3.56}, "axial_b_MHz": {"HSE06": -1.12, "DD-PBE0": -1.16, "r²SCAN": -1.17, "PBEsol": -1.13, "PBEsol on the mesh": -0.85}, "principal_values_in_HSE06_MHz": [-4.52, -1.22, -1.06], "axis_of_b_in_HSE06": "0.67 0.67 -0.30"}], "agreement_between_methods": {"about": "Each is against HSE06. The overlap is 1 − Σ|s − s′|/Σ(|s| + |s′|) over all atoms, and is 1 where their spins are the same. The counts and the mean are over the shells above that have a principal value of 5 MHz or more in HSE06, and the mean is of the changes' sizes, in the principal value whose axis lies nearest to that of HSE06's largest.", "DD-PBE0": {"overlap_of_the_atoms'_spins": 0.92, "shells_with_the_same_sign_of_a": "7 of 7", "same_strongest_shell": true, "mean_change_in_the_largest_principal_value_percent": 16}, "r²SCAN": {"overlap_of_the_atoms'_spins": 0.91, "shells_with_the_same_sign_of_a": "7 of 7", "same_strongest_shell": true, "mean_change_in_the_largest_principal_value_percent": 21}, "PBEsol": {"overlap_of_the_atoms'_spins": 0.82, "shells_with_the_same_sign_of_a": "7 of 7", "same_strongest_shell": true, "mean_change_in_the_largest_principal_value_percent": 31}}, "host_crystal": {"space_group": "Fd-3m", "primitive_cell_Å": ["0.0000 2.7221 -2.7221", "-2.7221 -2.7221 0.0000", "0.0000 2.7221 2.7221"], "supercell_matrix": [[-3, -6, -3], [-3, 0, 3], [-3, 0, -3]], "nearest_image_Å": 16.3}, "run_times": ["a rough start in PBEsol or PBEsol+U, an HSE06 relaxation, and the couplings in HSE06 and then in the three other methods, and in PBEsol on a mesh, in VASP (216 atoms): 6,333 s on 32 vCPUs (Intel Xeon).", "a rough start in PBEsol or PBEsol+U and an HSE06 relaxation of the other state, in VASP (216 atoms): 3,560 s on 32 vCPUs (AMD EPYC)."]}